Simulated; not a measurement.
{"formula": "LaCoIr2Al4", "space_group": "R-3m", "property": "orbital make-up of the electronic states", "method": {"name": "r²SCAN, with Löwdin's projections of the states", "program": "our DFT code", "known_error": "In our tests on 61 crystals, our DFT code and VASP agreed within 0.05 eV on a centre and 1 point on a share nine times in ten, but another choice of orbitals often changes a share by 10 to 60% of itself, and typically moves a centre by 0.1 eV, or by 0.3 for an early metal's d and 0.7 for a metal's p."}, "notes": ["Our DFT code projects the states on free atoms' orbitals, made orthogonal by Löwdin's method, and our own script averages over energy, so counts and shares are approximate.", "A shell's centre is the mean energy of the middle 80% of its filled states, over all its element's atoms, and its marks are the means around their 10% and 90% points. Its count includes its share of the bonds, so a formally empty shell has one too.", "Energies are from the Fermi level, and states are counted down to −12 eV, or −17 for La 5d and Al 3p. A shell may have gaps between its marks, so its centre is a mean and needn't be a level. Weight in a distant band can pull a mark far out, and the centre too.", "Densities of states are of both spins, and are converged to about 5%, except beside narrow peaks and in dips. Those at the Fermi level are averaged over about 0.1 eV, so beside a steep edge they take in its tail.", "The rest of the states lies in shells that aren't named, such as most elements' outer s, or in no orbital, as between the atoms. Most metals' empty p shells aren't projected on, so their neighbours' counts and shares take in part of that weight.", "The d shell of La is wide enough to take in part of the neighbours' states, so its weight in the filled states and at the Fermi level can be too high.", "The f shell of La is empty in the free atom, so its count is mixed in from other states, and its weight in the filled states and at the Fermi level depends much on the projection.", "These states are calculated without spin–orbit coupling, which would split Ir 5d.", "The remaining notes are on the crystal's structure and ground state.", "r²SCAN puts the magnetic metals Cr, Fe and Co too low in energy beside many of their compounds, so one that has been made can seem unstable, most of all where that element is among its competing phases."], "caution": "The crystal's structure or ground state is in some doubt; see the notes after the results.", "values": {"filled_shells": {"La 5d": {"electrons_per_atom": 2.2, "centre_eV": -1.74, "lower_mark_eV": -5.2, "upper_mark_eV": -0.3}, "La 4f": {"electrons_per_atom": 0.1, "centre_eV": -1.41, "lower_mark_eV": -4.1, "upper_mark_eV": -0.2}, "Co 3d": {"electrons_per_atom": 8.1, "centre_eV": -1.73, "lower_mark_eV": -4.0, "upper_mark_eV": -0.8}, "Ir 5d": {"electrons_per_atom": 8.2, "centre_eV": -3.14, "lower_mark_eV": -5.3, "upper_mark_eV": -1.3}, "Al 3p": {"electrons_per_atom": 2.1, "centre_eV": -3.78, "lower_mark_eV": -8.0, "upper_mark_eV": -0.8}}, "states_at_the_fermi_level_per_eV_per_atom": 0.36, "mean_states_per_eV_per_atom_in_ranges_from_the_fermi_level": {"−1.5 to 0 eV": 0.81, "−0.3 to 0 eV": 0.44, "0 to 0.3 eV": 0.32, "0 to 1.5 eV": 0.45}, "shares_at_the_fermi_level_percent": {"Al 3p": 28, "La 5d": 26, "Ir 5d": 21, "Co 3d": 14, "La 4f": 3, "the rest": 8}, "states_at_the_fermi_level_per_eV_per_atom_of_its_element": {"La 5d": 0.75, "La 4f": 0.084, "Co 3d": 0.4, "Ir 5d": 0.31, "Al 3p": 0.2}}, "structure": {"cell": {"a": 4.171, "c": 26.935}, "sites": [["La", "3a", 0, 0, 0], ["Co", "3b", 0, 0, 0.5], ["Ir", "6c", 0, 0, 0.2299], ["Al", "6c", 0, 0, 0.1354], ["Al", "6c", 0, 0, 0.4114]], "relaxed_in": "r²SCAN", "starting_structure": "a calculated one from the Alexandria database"}, "ground_state": {"method": "r²SCAN", "program": "our DFT code", "energy_above_hull_meV_per_atom": 53, "magnetic_order": "antiferromagnetic"}, "notes_on_the_results": {"notes": ["Within 1.5 eV of the Fermi level the density of states, per eV and atom and averaged over about 0.1 eV, is highest (1.53) at the lower end of that range. Within 1.5 eV of the Fermi level it is lowest (0.24) at +0.30 eV.", "The remaining notes are on the crystal's structure and ground state.", "DFT often gives a metal weak moments that the real one lacks, so this one's may not be real."]}, "run_times": {"this_property": ["Our DFT code, r²SCAN single point with density of states, 2 runs (16 atoms, 18×18×18 k-mesh for the density of states, spin-polarised): 4.6 min (10×10×10 k-mesh) and 8.9 min (15×15×15 k-mesh) on 16 vCPUs (AMD EPYC)."]}}